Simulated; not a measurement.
{"formula": "SnIrTe", "space_group": "P2_1", "property": "band gap", "method": {"name": "HSE06, without phonons or spin–orbit coupling, but for the values that name the coupling", "program": "dft", "known_error": "In our tests on nine compounds of Pd, Pt or Ir without moments, none an oxide, fluoride or chloride, HSE06 missed the measured gap by 0.3 eV on average, either way."}, "notes": ["In our tests on eight semiconductors of Ru or Ir, HSE06's gaps were 0.3 eV wider than measured on average, and r²SCAN's were the nearer in six.", "HSE06's band edges were sought on its k-mesh, at points where the ground state's bands lie at or near their edges, and where its own levels pointed to a narrower gap. So a place that symmetry doesn't fix is usually taken from those bands, and is only rough.", "The change that spin–orbit coupling makes to the gap is from HSE06 made self-consistent with it.", "Coordinates of k are in the reciprocal axes of the conventional cell."], "structure": {"cell": {"a": 6.708, "b": 6.606, "c": 6.804, "beta": 115.21}, "sites": [["Sn", "2a", 0.1429, 0, 0.1324], ["Sn", "2a", 0.352, 0.4944, 0.4219], ["Ir", "2a", 0.2652, 0.1446, 0.5452], ["Ir", "2a", 0.2793, 0.6477, 0.0387], ["Te", "2a", 0.1496, 0.7702, 0.6282], ["Te", "2a", 0.3414, 0.2757, 0.9317]], "relaxed_in": "r²SCAN", "starting_structure": "a calculated one from the Alexandria database"}, "values": {"band_gap_eV": 0.9, "gap_type": "indirect", "valence_top_at": "near k = (0.35, 0, −0.34)", "conduction_bottom_at": "zone-boundary point k = (0, 0, 0.5)", "least_direct_gap_eV": 1.14, "least_direct_gap_at": "near k = (0.03, 0, 0.43)", "band_gap_with_spin_orbit_eV": 0.73, "least_direct_gap_with_spin_orbit_eV": 0.99}, "ground_state": {"method": "r²SCAN", "program": "dft", "energy_above_hull_meV_per_atom": 17, "band_gap_eV": 0.64, "band_gap_with_spin_orbit_eV": 0.48, "magnetic_order": "none"}, "notes_on_the_results": {"notes": ["The remaining notes are on the crystal's structure and ground state.", "Another structure of this formula, one from Alexandria in space group P2_1/c, lies 15 meV per atom below the crystal."]}, "run_times": {"this_property": ["HSE06 single point with band energies, 2 runs (12 atoms): 22 s (20 k-points, bands at 5 k-points) and 54 s (56 k-points, bands at 11 k-points) on 16 vCPUs (AMD EPYC).", "HSE06 single point (12 atoms, 56 k-points): 31 s on 16 vCPUs (AMD EPYC).", "HSE06+SOC single point with band energies (12 atoms, 20 k-points, bands at 5 k-points): 99 s on 32 vCPUs (AMD EPYC).", "Together these used 81 vCPU-minutes."]}}